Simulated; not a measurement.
{"material": "K(110) on TiC(110) (rock salt structure)", "family": "metal films on conducting carbides and nitrides", "design": {"metal": "K(110)", "substrate": "TiC(110)"}, "interface": "K(110) on TiC(110) (rock salt structure)", "metal_structure": "bcc", "model": "A clean film on a clean face, at 0 K. It is strained to a common cell with at least six of its atoms to a layer, and never to a smaller one or a multiple of that, even where the two lattices match, so it usually meets the face at many different sites. The work of adhesion is the work to part them, or twice the metal's surface energy if that is less. The contact angle follows from it by the Young–Dupré equation.", "method": "r²SCAN+rVV10 with PAW at 450 eV, in the DFT code. The learned potential PET-MAD searched for the face's reconstruction and the film's placing, and DFT relaxed the lowest that it found, with the ceramic's lower half held and the film's outer layers rigid. There is no dipole correction. The ceramic's surface energy is that of the lowest reconstruction that PET-MAD found in short searches of the face's smallest cell and of larger ones, by r²SCAN+rVV10, with its own PAW datasets and a smooth cutoff centred on 390 eV. It was relaxed on the slab's top, and the underside's share was taken off, so that the value is for a slab with it on both faces. A longer search might lower it. Each material's crystal, the ceramic's surface energy, the metal's and an insulator's band edges were calculated once beforehand, and aren't among this design's timed runs. The crystals and edges are from the DFT code, and a surface energy whose method isn't given above is from the DFT code.", "check_against_measurements": {"summary": "The work of adhesion was compared with published wetting, mostly read at second hand (Samsonov 1980, Xiao 1996, Nicholas 1998, Frage 2002, and others). Nearly all is of liquid drops, whose works were divided by 0.78, the median ratio of the liquids' measured tensions to the calculated surface energies. Only six pairs on these crystals were scored, too few for a verdict. Changes between Ag, Cu, Co and Ni on TiN were 0.89 J/m² off, against 1.68 for predicting none. The one change of substrate was 2.7 J/m² off, against a single doubtful angle for Co on ZrN, so the least change is supported only for a change of metal. On TiN and TiC, Ag, Cu, Co and Sn came out 0.5 to 1.2 J/m² too high. Pairs that reacted in the laboratory or were disputed were left out, though some are allowed here, such as Co on TiC. The angle was not scored, and the height is unchecked. Those six are all on the rock salt structure. Two that were found later, Cu on Mo₂C and Ag on Ti₂SnC, were missed by 0.1 and 0.2 J/m². The second was calculated to wet fully, so its value is just twice silver's surface energy. The other structures are unchecked, as are films of Sb, Bi and compounds.", "properties": {"work of adhesion": {"bar": "missed, with an error in a change of 1.30 J/m² where at most 0.45 was allowed, on 4 independent changes where 8 were needed", "least_change_taken_as_resolved": "1.5 J/m²"}}}, "caution": "Some of these results are doubtful; see the notes after them.", "work_of_adhesion_J_per_m2": null, "work_to_part_J_per_m2": null, "work_to_part_before_sides_relax_J_per_m2": null, "work_to_part_by_PET_MAD_J_per_m2": null, "given_back_as_sides_relax_J_per_m2": null, "contact_angle_degrees": null, "metal_surface_energy_J_per_m2": 0.13, "ceramic_surface_energy_mean_of_both_faces_J_per_m2": 3.45, "first_layer_above_highest_ceramic_atom_angstrom": 2.4, "first_layer_to_nearest_ceramic_atom": {"K–C": {"least_angstrom": 2.75, "mean_angstrom": 2.76, "film_atoms": 6, "film_atoms_near_the_least": 6, "near_means_within_angstrom": 0.35}, "K–Ti": {"least_angstrom": 3.61, "mean_angstrom": 3.62, "film_atoms": 6, "film_atoms_near_the_least": 6, "near_means_within_angstrom": 0.35}}, "in_the_top_angstrom_of_a_cell_of_the_bare_face": "1 C and 1 Ti, for the reconstruction under the film", "area_angstrom2": 118.8, "film_principal_strains": [-0.0018, -0.0018], "angle_as_laid_between_film_shortest_in_plane_bond_and_face_shortest_repeat_degrees": 38.9, "k_mesh": [3, 2, 1], "structure_relaxed_by_PET_MAD": {"cell_angstrom": [[3.055, 8.642, 0.0], [-12.221, 4.321, 0.0], [0.0, 0.0, 32.743]], "elements": ["C", "C", "C", "C", "C", "C", "C", "C", "C", "Ti", "Ti", "Ti", "Ti", "Ti", "Ti", "Ti", "Ti", "Ti", "C", "C", "C", "C", "C", "C", "C", "C", "C", "Ti", "Ti", "Ti", "Ti", "Ti", "Ti", "Ti", "Ti", "Ti", "C", "C", "C", "C", "C", "C", "C", "C", "C", "Ti", "Ti", "Ti", "Ti", "Ti", "Ti", "Ti", "Ti", "Ti", "C", "C", "C", "C", "C", "C", "C", "C", "C", "Ti", "Ti", "Ti", "Ti", "Ti", "Ti", "Ti", "Ti", "Ti", "C", "C", "C", "C", "C", "C", "C", "C", "C", "Ti", "Ti", "Ti", "Ti", "Ti", "Ti", "Ti", "Ti", "Ti", "C", "C", "C", "C", "C", "C", "C", "C", "C", "Ti", "Ti", "Ti", "Ti", "Ti", "Ti", "Ti", "Ti", "Ti", "K", "K", "K", "K", "K", "K", "K", "K", "K", "K", "K", "K", "K", "K", "K", "K", "K", "K", "K", "K", "K", "K", "K", "K"], "positions_angstrom": [[-9.167, 6.483, 5.5], [-9.167, 10.804, 5.5], [-6.112, 6.483, 5.5], [-6.112, 10.804, 5.5], [-3.056, 6.483, 5.5], [-6.112, 2.162, 5.5], [-0.001, 2.162, 5.5], [-0.001, 6.483, 5.5], [-3.056, 2.162, 5.5], [-9.165, 4.32, 5.62], [-9.165, 8.641, 5.62], [-6.11, 4.32, 5.62], [-6.11, 8.641, 5.62], [-3.055, 4.32, 5.62], [-3.055, 8.641, 5.62], [-9.165, 12.962, 5.62], [0.001, 4.32, 5.62], [0.001, 8.641, 5.62], [-7.638, 4.321, 6.951], [-7.638, 8.642, 6.951], [-4.583, 4.321, 6.951], [-4.583, 8.642, 6.951], [-1.527, 4.321, 6.951], [-1.527, 8.642, 6.951], [-10.693, 4.321, 6.951], [1.528, 4.321, 6.951], [1.528, 8.642, 6.951], [-7.638, 6.481, 6.975], [-7.638, 10.802, 6.975], [-4.583, 6.481, 6.975], [-4.583, 10.802, 6.975], [-1.528, 6.481, 6.975], [-4.583, 2.16, 6.975], [-10.694, 6.481, 6.975], [1.527, 6.481, 6.975], [-1.528, 2.16, 6.975], [-9.166, 6.481, 8.559], [-9.166, 10.802, 8.559], [-6.111, 6.481, 8.559], [-6.111, 10.802, 8.559], [-3.055, 6.481, 8.559], [-6.111, 2.16, 8.559], [-0.0, 2.16, 8.559], [0.0, 6.481, 8.559], [-3.055, 2.16, 8.559], [-9.166, 4.321, 8.559], [-9.166, 8.642, 8.559], [-6.111, 4.321, 8.559], [-6.111, 8.642, 8.559], [-3.055, 4.321, 8.559], [-3.055, 8.642, 8.559], [0.0, 0.0, 8.559], [0.0, 4.321, 8.559], [0.0, 8.642, 8.559], [-7.632, 4.32, 10.079], [-7.638, 8.64, 10.094], [-4.582, 4.319, 10.094], [-4.587, 8.639, 10.08], [-1.534, 4.318, 10.081], [-1.522, 8.641, 10.08], [-10.699, 4.319, 10.08], [1.532, 4.321, 10.08], [1.528, 8.641, 10.095], [-7.638, 6.482, 10.039], [-7.637, 10.802, 10.04], [-4.582, 6.482, 10.039], [-4.582, 10.802, 10.032], [-1.528, 6.482, 10.033], [-4.583, 2.161, 10.039], [-10.694, 6.483, 10.032], [1.528, 6.482, 10.039], [-1.527, 2.161, 10.04], [-9.162, 6.484, 11.645], [-9.165, 10.8, 11.67], [-6.11, 6.478, 11.667], [-6.115, 10.794, 11.645], [-3.059, 6.472, 11.647], [-6.106, 2.161, 11.644], [-0.005, 2.153, 11.648], [0.001, 6.484, 11.646], [-3.055, 2.158, 11.67], [-9.168, 4.319, 11.643], [-9.167, 8.644, 11.658], [-6.111, 4.32, 11.654], [-6.113, 8.636, 11.659], [-3.058, 4.314, 11.658], [-3.057, 8.639, 11.645], [-0.003, -0.005, 11.659], [-0.002, 4.319, 11.647], [-0.0, 8.643, 11.657], [-7.653, 4.315, 13.173], [-7.634, 8.639, 13.261], [-4.583, 4.317, 13.268], [-4.556, 8.642, 13.177], [-1.508, 4.324, 13.185], [-1.542, 8.637, 13.184], [-10.668, 4.326, 13.175], [1.509, 4.319, 13.176], [1.527, 8.641, 13.265], [-7.647, 6.468, 12.987], [-7.63, 10.807, 12.99], [-4.576, 6.483, 12.992], [-4.583, 10.798, 12.96], [-1.529, 6.478, 12.965], [-4.594, 2.148, 12.992], [-10.694, 6.479, 12.962], [1.515, 6.472, 12.988], [-1.522, 2.165, 12.994], [-2.668, 4.379, 15.709], [-0.442, 8.566, 15.729], [-5.728, 8.669, 15.664], [-6.576, 4.224, 15.7], [-9.55, 8.6, 15.661], [-11.808, 4.397, 15.67], [0.325, 5.377, 19.616], [-1.248, 1.096, 19.778], [-3.522, 7.626, 19.619], [-5.039, 3.258, 19.811], [-6.982, 10.821, 19.569], [-8.491, 6.435, 19.586], [-2.417, 4.312, 23.494], [-0.889, 8.632, 23.494], [-5.982, 7.192, 23.494], [-7.509, 2.871, 23.494], [-9.546, 10.073, 23.494], [-11.074, 5.752, 23.494], [0.129, 5.032, 27.243], [-1.399, 0.711, 27.243], [-3.436, 7.912, 27.243], [-4.963, 3.592, 27.243], [-7.0, 10.793, 27.243], [-8.528, 6.472, 27.243]]}, "structure_relaxed_by_DFT": {"cell_angstrom": [[3.055, 8.642, 0.0], [-12.221, 4.321, 0.0], [0.0, 0.0, 32.743]], "elements": ["C", "C", "C", "C", "C", "C", "C", "C", "C", "Ti", "Ti", "Ti", "Ti", "Ti", "Ti", "Ti", "Ti", "Ti", "C", "C", "C", "C", "C", "C", "C", "C", "C", "Ti", "Ti", "Ti", "Ti", "Ti", "Ti", "Ti", "Ti", "Ti", "C", "C", "C", "C", "C", "C", "C", "C", "C", "Ti", "Ti", "Ti", "Ti", "Ti", "Ti", "Ti", "Ti", "Ti", "C", "C", "C", "C", "C", "C", "C", "C", "C", "Ti", "Ti", "Ti", "Ti", "Ti", "Ti", "Ti", "Ti", "Ti", "C", "C", "C", "C", "C", "C", "C", "C", "C", "Ti", "Ti", "Ti", "Ti", "Ti", "Ti", "Ti", "Ti", "Ti", "C", "C", "C", "C", "C", "C", "C", "C", "C", "Ti", "Ti", "Ti", "Ti", "Ti", "Ti", "Ti", "Ti", "Ti", "K", "K", "K", "K", "K", "K", "K", "K", "K", "K", "K", "K", "K", "K", "K", "K", "K", "K", "K", "K", "K", "K", "K", "K"], "positions_angstrom": [[-9.167, 6.483, 5.5], [-9.167, 10.804, 5.5], [-6.112, 6.483, 5.5], [-6.112, 10.804, 5.5], [-3.056, 6.483, 5.5], [-6.112, 2.162, 5.5], [-0.001, 2.162, 5.5], [-0.001, 6.483, 5.5], [-3.056, 2.162, 5.5], [-9.165, 4.32, 5.62], [-9.165, 8.641, 5.62], [-6.11, 4.32, 5.62], [-6.11, 8.641, 5.62], [-3.055, 4.32, 5.62], [-3.055, 8.641, 5.62], [-9.165, 12.962, 5.62], [0.001, 4.32, 5.62], [0.001, 8.641, 5.62], [-7.638, 4.321, 6.951], [-7.638, 8.642, 6.951], [-4.583, 4.321, 6.951], [-4.583, 8.642, 6.951], [-1.527, 4.321, 6.951], [-1.527, 8.642, 6.951], [-10.693, 4.321, 6.951], [1.528, 4.321, 6.951], [1.528, 8.642, 6.951], [-7.638, 6.481, 6.975], [-7.638, 10.802, 6.975], [-4.583, 6.481, 6.975], [-4.583, 10.802, 6.975], [-1.528, 6.481, 6.975], [-4.583, 2.16, 6.975], [-10.694, 6.481, 6.975], [1.527, 6.481, 6.975], [-1.528, 2.16, 6.975], [-9.166, 6.481, 8.559], [-9.166, 10.802, 8.559], [-6.111, 6.481, 8.559], [-6.111, 10.802, 8.559], [-3.055, 6.481, 8.559], [-6.111, 2.16, 8.559], [0.0, 2.16, 8.559], [0.0, 6.481, 8.559], [-3.055, 2.16, 8.559], [-9.166, 4.321, 8.559], [-9.166, 8.642, 8.559], [-6.111, 4.321, 8.559], [-6.111, 8.642, 8.559], [-3.055, 4.321, 8.559], [-3.055, 8.642, 8.559], [0.0, 0.0, 8.559], [0.0, 4.321, 8.559], [0.0, 8.642, 8.559], [-7.636, 4.321, 10.05], [-7.639, 8.642, 10.062], [-4.583, 4.321, 10.062], [-4.586, 8.642, 10.051], [-1.531, 4.321, 10.051], [-1.525, 8.642, 10.051], [-10.697, 4.321, 10.05], [1.53, 4.322, 10.051], [1.527, 8.642, 10.062], [-7.638, 6.484, 10.006], [-7.641, 10.799, 10.006], [-4.585, 6.477, 10.006], [-4.584, 10.802, 9.997], [-1.529, 6.481, 9.998], [-4.582, 2.163, 10.007], [-10.695, 6.481, 9.997], [1.528, 6.484, 10.007], [-1.53, 2.157, 10.007], [-9.163, 6.484, 11.622], [-9.167, 10.804, 11.636], [-6.112, 6.481, 11.637], [-6.117, 10.801, 11.622], [-3.061, 6.48, 11.623], [-6.108, 2.162, 11.622], [-0.005, 2.16, 11.622], [0.004, 6.484, 11.624], [-3.056, 2.161, 11.637], [-9.168, 4.322, 11.592], [-9.168, 8.643, 11.616], [-6.113, 4.321, 11.616], [-6.112, 8.642, 11.616], [-3.056, 4.321, 11.617], [-3.057, 8.642, 11.592], [-0.0, 0.001, 11.615], [-0.001, 4.322, 11.592], [-0.002, 8.642, 11.617], [-7.655, 4.317, 13.127], [-7.64, 8.642, 13.227], [-4.587, 4.32, 13.231], [-4.572, 8.644, 13.129], [-1.518, 4.324, 13.132], [-1.542, 8.639, 13.132], [-10.684, 4.326, 13.128], [1.513, 4.32, 13.13], [1.527, 8.644, 13.232], [-7.645, 6.466, 12.948], [-7.634, 10.82, 12.948], [-4.579, 6.498, 12.948], [-4.585, 10.802, 12.92], [-1.529, 6.482, 12.924], [-4.589, 2.145, 12.948], [-10.694, 6.483, 12.922], [1.523, 6.467, 12.95], [-1.524, 2.177, 12.949], [-2.69, 4.377, 15.64], [-0.384, 8.582, 15.644], [-5.75, 8.695, 15.617], [-6.494, 4.261, 15.621], [-9.515, 8.596, 15.614], [-11.83, 4.392, 15.635], [0.323, 5.336, 19.546], [-1.253, 1.054, 19.766], [-3.529, 7.644, 19.549], [-5.048, 3.292, 19.773], [-7.01, 10.822, 19.652], [-8.468, 6.428, 19.614], [-2.411, 4.313, 23.483], [-0.884, 8.634, 23.483], [-5.976, 7.194, 23.483], [-7.504, 2.873, 23.483], [-9.54, 10.074, 23.483], [-11.068, 5.754, 23.483], [0.135, 5.033, 27.232], [-1.393, 0.713, 27.232], [-3.43, 7.914, 27.232], [-4.957, 3.593, 27.232], [-6.994, 10.795, 27.232], [-8.522, 6.474, 27.232]]}, "notes_on_the_results": {"warnings": ["The first layer's atoms have moved sideways against one another by 1.3 Å in rms, so that layer has turned or rearranged under the rest of the film, and the results are for that structure.", "The film wasn't laid on the reconstruction whose surface energy is given, but on a costlier one. On the lower one its height, its structure and any barrier could differ a good deal."], "why_null": "Values of work_of_adhesion_J_per_m2, work_to_part_J_per_m2, work_to_part_before_sides_relax_J_per_m2, work_to_part_by_PET_MAD_J_per_m2, given_back_as_sides_relax_J_per_m2 and contact_angle_degrees that aren't known to be sound are left out."}, "run_times": ["search of a film's placings with PET-MAD (132 atoms): 90 s on 16 vCPUs (AMD EPYC).", "r²SCAN+rVV10 relaxation of a slab, 5 runs (24 to 132 atoms): 16 to 263 s each on 16 vCPUs (AMD EPYC, Intel Xeon)."]}